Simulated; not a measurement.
{"series": "Core levels after adsorption of HNEtMe on hydroxylated crystalline oxides", "what_changes": "the oxide", "about": "These values are gathered from the members' own records, and the series may have further members that aren't given here. A pair of members is compared in the methods that have both. The methods disagree on it if two put it in opposite orders, each by more than any stated margin, and it's otherwise too close to tell if one is within that margin. Signs are counted likewise. A percentage is null where the mean size is within the margin. Agreement between methods doesn't show that they're right.", "quantities": [{"quantity": "N 1s binding energy from the clean face's vacuum level, in eV", "methods_and_checks": ["Plane-wave PAW DFT in VASP 6.6.1, as the difference of total energies with and without a core hole, corrected on a surface for the hole's periodic images. Each functional takes the same structure, which r²SCAN+rVV10 in our DFT code relaxed, mostly from a learned potential's proposal. Each element's binding energies are tied to one measured line, so the functionals' agreement on their size shows little, and it's their changes between members that test them. The runs have a frozen core, and on our test molecules r²SCAN's 2p shifts of Al, Si, P and S were on average 6 to 7% larger than all-electron PySCF's, by up to 0.6 eV, and some metals' were off by as large a share or more. A small shift whose initial- and final-state parts nearly cancel can be off by a larger one. A member with unlike atoms of an element gives the sort that its note names. Unless the quantity names an element, that atom can be of another element from one member to the next, as the one that binds comes first. Outside metals each face has its own zero, its vacuum level, so a change of binding energy between faces includes that of their potentials, and spectra wouldn't show it as it stands. Members can differ in their site and coverage, and their own records have the known errors."], "members": [{"member": "α-cristobalite SiO₂(101) with 4.9 single silanols per nm²", "note": "1s of N in HNEtMe (which has no bond to the surface), bonded to H and 2 C; its sort is unchecked against measurements", "r²SCAN": 405.43, "HSE06": 405.48, "PBEsol": 405.5}, {"member": "hydroxylated monoclinic HfO₂(-111), with 2.3 terminal OH and 2.3 bridging OH per nm²", "note": "1s of N in HNEtMe, bonded to H and 2 C, and to Hf of the surface; its sort is unchecked against measurements", "r²SCAN": 404.32, "HSE06": 404.42, "PBEsol": 404.38}], "agreement": {"margin": 0.1, "all methods": {"on_each_member's_sign": {"agree": 2, "disagree": 0}, "on_each_pair's_order": {"agree": 1, "disagree": 0}}, "HSE06 against r²SCAN": {"on_each_member's_sign": {"agree": 2, "disagree": 0}, "on_each_pair's_order": {"agree": 1, "disagree": 0}, "mean_difference": 0.075, "mean_absolute_difference_as_percent_of_the_mean_size": 0.0, "mean_absolute_difference_in_changes_between_members_as_percent_of_their_mean_size": 4.5}, "PBEsol against r²SCAN": {"on_each_member's_sign": {"agree": 2, "disagree": 0}, "on_each_pair's_order": {"agree": 1, "disagree": 0}, "mean_difference": 0.065, "mean_absolute_difference_as_percent_of_the_mean_size": 0.0, "mean_absolute_difference_in_changes_between_members_as_percent_of_their_mean_size": 0.9}}}, {"quantity": "shift from free HNEtMe's N bonded to H and 2 C, in eV", "methods_and_checks": ["Plane-wave PAW DFT in VASP 6.6.1, as the difference of total energies with and without a core hole, corrected on a surface for the hole's periodic images. Each functional takes the same structure, which r²SCAN+rVV10 in our DFT code relaxed, mostly from a learned potential's proposal. Each element's binding energies are tied to one measured line, so the functionals' agreement on their size shows little, and it's their changes between members that test them. The runs have a frozen core, and on our test molecules r²SCAN's 2p shifts of Al, Si, P and S were on average 6 to 7% larger than all-electron PySCF's, by up to 0.6 eV, and some metals' were off by as large a share or more. A small shift whose initial- and final-state parts nearly cancel can be off by a larger one. A member with unlike atoms of an element gives the sort that its note names. Unless the quantity names an element, that atom can be of another element from one member to the next, as the one that binds comes first. Outside metals each face has its own zero, its vacuum level, so a change of binding energy between faces includes that of their potentials, and spectra wouldn't show it as it stands. Members can differ in their site and coverage, and their own records have the known errors."], "members": [{"member": "α-cristobalite SiO₂(101) with 4.9 single silanols per nm²", "note": "1s of N in HNEtMe (which has no bond to the surface), bonded to H and 2 C; counted from free HNEtMe's N bonded to H and 2 C; its sort is unchecked against measurements", "r²SCAN": 0.79, "HSE06": 0.83, "PBEsol": 0.76}, {"member": "hydroxylated monoclinic HfO₂(-111), with 2.3 terminal OH and 2.3 bridging OH per nm²", "note": "1s of N in HNEtMe, bonded to H and 2 C, and to Hf of the surface; counted from free HNEtMe's N bonded to H and 2 C; its sort is unchecked against measurements", "r²SCAN": -0.32, "HSE06": -0.23, "PBEsol": -0.36}], "agreement": {"margin": 0.1, "all methods": {"on_each_member's_sign": {"agree": 2, "disagree": 0}, "on_each_pair's_order": {"agree": 1, "disagree": 0}}, "HSE06 against r²SCAN": {"on_each_member's_sign": {"agree": 2, "disagree": 0}, "on_each_pair's_order": {"agree": 1, "disagree": 0}, "mean_difference": 0.065, "mean_absolute_difference_as_percent_of_the_mean_size": 11.7, "mean_absolute_difference_in_changes_between_members_as_percent_of_their_mean_size": 4.5}, "PBEsol against r²SCAN": {"on_each_member's_sign": {"agree": 2, "disagree": 0}, "on_each_pair's_order": {"agree": 1, "disagree": 0}, "mean_difference": -0.035, "mean_absolute_difference_as_percent_of_the_mean_size": 6.3, "mean_absolute_difference_in_changes_between_members_as_percent_of_their_mean_size": 0.9}}}, {"quantity": "C 1s binding energy from the clean face's vacuum level, in eV", "methods_and_checks": ["Plane-wave PAW DFT in VASP 6.6.1, as the difference of total energies with and without a core hole, corrected on a surface for the hole's periodic images. Each functional takes the same structure, which r²SCAN+rVV10 in our DFT code relaxed, mostly from a learned potential's proposal. Each element's binding energies are tied to one measured line, so the functionals' agreement on their size shows little, and it's their changes between members that test them. The runs have a frozen core, and on our test molecules r²SCAN's 2p shifts of Al, Si, P and S were on average 6 to 7% larger than all-electron PySCF's, by up to 0.6 eV, and some metals' were off by as large a share or more. A small shift whose initial- and final-state parts nearly cancel can be off by a larger one. A member with unlike atoms of an element gives the sort that its note names. Unless the quantity names an element, that atom can be of another element from one member to the next, as the one that binds comes first. Outside metals each face has its own zero, its vacuum level, so a change of binding energy between faces includes that of their potentials, and spectra wouldn't show it as it stands. Members can differ in their site and coverage, and their own records have the known errors."], "members": [{"member": "α-cristobalite SiO₂(101) with 4.9 single silanols per nm²", "note": "1s of C in HNEtMe (which has no bond to the surface), bonded to 2 H, N and C; its sort is unchecked against measurements", "r²SCAN": 291.63, "HSE06": 291.66, "PBEsol": 291.62}, {"member": "hydroxylated monoclinic HfO₂(-111), with 2.3 terminal OH and 2.3 bridging OH per nm²", "note": "1s of C in HNEtMe, bonded to 3 H and N; its sort is unchecked against measurements", "r²SCAN": 290.57, "HSE06": 290.61, "PBEsol": 290.52}]}, {"quantity": "shift from free HNEtMe's C bonded to 2 H, N and C, in eV", "methods_and_checks": ["Plane-wave PAW DFT in VASP 6.6.1, as the difference of total energies with and without a core hole, corrected on a surface for the hole's periodic images. Each functional takes the same structure, which r²SCAN+rVV10 in our DFT code relaxed, mostly from a learned potential's proposal. Each element's binding energies are tied to one measured line, so the functionals' agreement on their size shows little, and it's their changes between members that test them. The runs have a frozen core, and on our test molecules r²SCAN's 2p shifts of Al, Si, P and S were on average 6 to 7% larger than all-electron PySCF's, by up to 0.6 eV, and some metals' were off by as large a share or more. A small shift whose initial- and final-state parts nearly cancel can be off by a larger one. A member with unlike atoms of an element gives the sort that its note names. Unless the quantity names an element, that atom can be of another element from one member to the next, as the one that binds comes first. Outside metals each face has its own zero, its vacuum level, so a change of binding energy between faces includes that of their potentials, and spectra wouldn't show it as it stands. Members can differ in their site and coverage, and their own records have the known errors."], "members": [{"member": "α-cristobalite SiO₂(101) with 4.9 single silanols per nm²", "note": "1s of C in HNEtMe (which has no bond to the surface), bonded to 2 H, N and C; counted from free HNEtMe's C bonded to 2 H, N and C; its sort is unchecked against measurements", "r²SCAN": 0.31, "HSE06": 0.31, "PBEsol": 0.26}, {"member": "hydroxylated monoclinic HfO₂(-111), with 2.3 terminal OH and 2.3 bridging OH per nm²", "note": "1s of C in HNEtMe, bonded to 2 H, N and C; counted from free HNEtMe's C bonded to 2 H, N and C; its sort is unchecked against measurements", "r²SCAN": -0.45, "HSE06": -0.41, "PBEsol": -0.52}], "agreement": {"margin": 0.1, "all methods": {"on_each_member's_sign": {"agree": 2, "disagree": 0}, "on_each_pair's_order": {"agree": 1, "disagree": 0}}, "HSE06 against r²SCAN": {"on_each_member's_sign": {"agree": 2, "disagree": 0}, "on_each_pair's_order": {"agree": 1, "disagree": 0}, "mean_difference": 0.02, "mean_absolute_difference_as_percent_of_the_mean_size": 5.3, "mean_absolute_difference_in_changes_between_members_as_percent_of_their_mean_size": 5.3}, "PBEsol against r²SCAN": {"on_each_member's_sign": {"agree": 2, "disagree": 0}, "on_each_pair's_order": {"agree": 1, "disagree": 0}, "mean_difference": -0.06, "mean_absolute_difference_as_percent_of_the_mean_size": 15.8, "mean_absolute_difference_in_changes_between_members_as_percent_of_their_mean_size": 2.6}}}, {"quantity": "shift from free HNEtMe's C bonded to 3 H and N, in eV", "methods_and_checks": ["Plane-wave PAW DFT in VASP 6.6.1, as the difference of total energies with and without a core hole, corrected on a surface for the hole's periodic images. Each functional takes the same structure, which r²SCAN+rVV10 in our DFT code relaxed, mostly from a learned potential's proposal. Each element's binding energies are tied to one measured line, so the functionals' agreement on their size shows little, and it's their changes between members that test them. The runs have a frozen core, and on our test molecules r²SCAN's 2p shifts of Al, Si, P and S were on average 6 to 7% larger than all-electron PySCF's, by up to 0.6 eV, and some metals' were off by as large a share or more. A small shift whose initial- and final-state parts nearly cancel can be off by a larger one. A member with unlike atoms of an element gives the sort that its note names. Unless the quantity names an element, that atom can be of another element from one member to the next, as the one that binds comes first. Outside metals each face has its own zero, its vacuum level, so a change of binding energy between faces includes that of their potentials, and spectra wouldn't show it as it stands. Members can differ in their site and coverage, and their own records have the known errors."], "members": [{"member": "α-cristobalite SiO₂(101) with 4.9 single silanols per nm²", "note": "1s of C in HNEtMe (which has no bond to the surface), bonded to 3 H and N; counted from free HNEtMe's C bonded to 3 H and N; its sort is unchecked against measurements", "r²SCAN": 0.37, "HSE06": 0.37, "PBEsol": 0.32}, {"member": "hydroxylated monoclinic HfO₂(-111), with 2.3 terminal OH and 2.3 bridging OH per nm²", "note": "1s of C in HNEtMe, bonded to 3 H and N; counted from free HNEtMe's C bonded to 3 H and N; its sort is unchecked against measurements", "r²SCAN": -0.74, "HSE06": -0.71, "PBEsol": -0.8}], "agreement": {"margin": 0.1, "all methods": {"on_each_member's_sign": {"agree": 2, "disagree": 0}, "on_each_pair's_order": {"agree": 1, "disagree": 0}}, "HSE06 against r²SCAN": {"on_each_member's_sign": {"agree": 2, "disagree": 0}, "on_each_pair's_order": {"agree": 1, "disagree": 0}, "mean_difference": 0.015, "mean_absolute_difference_as_percent_of_the_mean_size": 2.7, "mean_absolute_difference_in_changes_between_members_as_percent_of_their_mean_size": 2.7}, "PBEsol against r²SCAN": {"on_each_member's_sign": {"agree": 2, "disagree": 0}, "on_each_pair's_order": {"agree": 1, "disagree": 0}, "mean_difference": -0.055, "mean_absolute_difference_as_percent_of_the_mean_size": 9.9, "mean_absolute_difference_in_changes_between_members_as_percent_of_their_mean_size": 0.9}}}, {"quantity": "shift from free HNEtMe's C bonded to 3 H and C, in eV", "methods_and_checks": ["Plane-wave PAW DFT in VASP 6.6.1, as the difference of total energies with and without a core hole, corrected on a surface for the hole's periodic images. Each functional takes the same structure, which r²SCAN+rVV10 in our DFT code relaxed, mostly from a learned potential's proposal. Each element's binding energies are tied to one measured line, so the functionals' agreement on their size shows little, and it's their changes between members that test them. The runs have a frozen core, and on our test molecules r²SCAN's 2p shifts of Al, Si, P and S were on average 6 to 7% larger than all-electron PySCF's, by up to 0.6 eV, and some metals' were off by as large a share or more. A small shift whose initial- and final-state parts nearly cancel can be off by a larger one. A member with unlike atoms of an element gives the sort that its note names. Unless the quantity names an element, that atom can be of another element from one member to the next, as the one that binds comes first. Outside metals each face has its own zero, its vacuum level, so a change of binding energy between faces includes that of their potentials, and spectra wouldn't show it as it stands. Members can differ in their site and coverage, and their own records have the known errors."], "members": [{"member": "α-cristobalite SiO₂(101) with 4.9 single silanols per nm²", "note": "1s of C in HNEtMe (which has no bond to the surface), bonded to 3 H and C; counted from free HNEtMe's C bonded to 3 H and C; its sort is unchecked against measurements", "r²SCAN": -0.24, "HSE06": -0.24, "PBEsol": -0.3}, {"member": "hydroxylated monoclinic HfO₂(-111), with 2.3 terminal OH and 2.3 bridging OH per nm²", "note": "1s of C in HNEtMe, bonded to 3 H and C; counted from free HNEtMe's C bonded to 3 H and C; its sort is unchecked against measurements", "r²SCAN": -0.63, "HSE06": -0.62, "PBEsol": -0.7}], "agreement": {"margin": 0.1, "all methods": {"on_each_member's_sign": {"agree": 2, "disagree": 0}, "on_each_pair's_order": {"agree": 1, "disagree": 0}}, "HSE06 against r²SCAN": {"on_each_member's_sign": {"agree": 2, "disagree": 0}, "on_each_pair's_order": {"agree": 1, "disagree": 0}, "mean_difference": 0.005, "mean_absolute_difference_as_percent_of_the_mean_size": 1.1, "mean_absolute_difference_in_changes_between_members_as_percent_of_their_mean_size": 2.6}, "PBEsol against r²SCAN": {"on_each_member's_sign": {"agree": 2, "disagree": 0}, "on_each_pair's_order": {"agree": 1, "disagree": 0}, "mean_difference": -0.065, "mean_absolute_difference_as_percent_of_the_mean_size": 14.9, "mean_absolute_difference_in_changes_between_members_as_percent_of_their_mean_size": 2.6}}}]}